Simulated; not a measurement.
{"formula": "NiPd8Au2", "space_group": "P-1", "property": "orbital make-up of the electronic states", "method": {"name": "r²SCAN, with Löwdin's projections of the states", "program": "our DFT code", "known_error": "In our tests on 61 crystals, our DFT code and VASP agreed within 0.05 eV on a centre and 1 point on a share nine times in ten, but another choice of orbitals often changes a share by 10 to 60% of itself, and typically moves a centre by 0.1 eV, or by 0.3 for an early metal's d and 0.7 for a metal's p."}, "notes": ["Our DFT code projects the states on free atoms' orbitals, made orthogonal by Löwdin's method, and our own script averages over energy, so counts and shares are approximate.", "A shell's centre is the mean energy of the middle 80% of its filled states, over all its element's atoms, and its marks are the means around their 10% and 90% points. Its count includes its share of the bonds, so a formally empty shell has one too.", "Energies are from the Fermi level, and states are counted down to −12 eV. A shell may have gaps between its marks, so its centre is a mean and needn't be a level. Weight in a distant band can pull a mark far out, and the centre too.", "Densities of states are of both spins, and are converged to about 5%, except beside narrow peaks and in dips. Those at the Fermi level are averaged over about 0.1 eV, so beside a steep edge they take in its tail.", "The rest of the states lies in shells that aren't named, such as most elements' outer s, or in no orbital, as between the atoms. Most metals' empty p shells aren't projected on, so their neighbours' counts and shares take in part of that weight.", "These states are calculated without spin–orbit coupling, which would split Au 5d.", "The remaining notes are on the crystal's structure and ground state.", "r²SCAN can give a metal moments that are too large, or that the real one lacks, and can choose the wrong order."], "structure": {"cell": {"a": 4.824, "b": 4.809, "c": 7.313, "alpha": 83.86, "beta": 90.04, "gamma": 80.63}, "sites": [["Ni", "1a", 0, 0, 0], ["Pd", "2i", 0.0912, 0.4507, 0.176], ["Pd", "2i", 0.1794, 0.9073, 0.3546], ["Pd", "2i", 0.2696, 0.3656, 0.5434], ["Pd", "2i", 0.4536, 0.2684, 0.9105], ["Au", "2i", 0.3591, 0.8188, 0.7284]], "relaxed_in": "r²SCAN", "starting_structure": "a calculated one from the Alexandria database"}, "values": {"filled_shells": {"Ni 3d": {"electrons_per_atom": 8.6, "centre_eV": -2.42, "lower_mark_eV": -4.2, "upper_mark_eV": -0.8}, "Pd 4d": {"electrons_per_atom": 9.3, "centre_eV": -2.4, "lower_mark_eV": -4.8, "upper_mark_eV": -0.5}, "Au 5d": {"electrons_per_atom": 9.7, "centre_eV": -4.18, "lower_mark_eV": -5.4, "upper_mark_eV": -1.3}}, "states_at_the_fermi_level_per_eV_per_atom": 0.87, "mean_states_per_eV_per_atom_in_ranges_from_the_fermi_level": {"−1.5 to 0 eV": 1.74, "−0.3 to 0 eV": 1.34, "0 to 0.3 eV": 0.73, "0 to 1.5 eV": 0.42}, "shares_at_the_fermi_level_percent": {"Pd 4d": 79, "Ni 3d": 6, "Au 5d": 5, "the rest": 10}, "states_at_the_fermi_level_per_eV_per_atom_of_its_element": {"Ni 3d": 0.6, "Pd 4d": 0.94, "Au 5d": 0.24}}, "ground_state": {"method": "r²SCAN", "program": "our DFT code", "energy_above_hull_meV_per_atom": 19, "magnetic_order": "ferromagnetic"}, "notes_on_the_results": {"notes": ["Within 1.5 eV of the Fermi level the density of states, per eV and atom and averaged over about 0.1 eV, is highest (2.01) at −0.50 eV. Within 1.5 eV of the Fermi level it is lowest (0.24) at +1.45 eV."]}, "run_times": {"this_property": ["Our DFT code, r²SCAN single point with density of states (11 atoms, 320 k-points, 1,764-point k-mesh for the density of states, spin-polarised): 4.5 min on 16 vCPUs (Intel Xeon)."]}}